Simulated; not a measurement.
{"film": "amorphous In–Ga–Zn oxide (In:Ga:Zn = 1:3:6)", "defect": "one added H", "method": "Plane-wave PAW DFT in VASP 6.6.1, with the potentials In_d, Ga_d_GW, Zn, O and H, at 450 eV, in a periodic amorphous cell of about 72 metal atoms, made self-consistent at the one k-point (¼, ¼, ¼). Each run begins with a rough one in PBEsol, which in a charged cell gives a BRMIX warning, as it starts from neutral atoms. Every run is a single point at a structure that r²SCAN relaxed in our DFT code, in a cell that a learned potential had quenched. A defect's structure is a minimum from a search about one site. It needn't be the lowest there, nor its charge the stable one. The cell has one defect for about 100 O, and a uniform background cancels any charge. Its O are matched to the perfect film's by the least movement, which also names any vacant site, and a distance from the defect is from the nearest of that site and its H. r²SCAN and LAK are meta-GGAs, and HSE06 is a screened hybrid. A quadrupole coupling, as NMR sees it, is C_Q = eQV_zz/h, where V_zz is the largest principal value in size of the electric field gradient at the nucleus, with the atoms at rest and no spin. η is that tensor's asymmetry, from 0 to 1, and near 1 the sign of C_Q means little. Q is 2.85783 for ²H, −25.58 for ¹⁷O, 772 for ¹¹⁵In, 107 for ⁷¹Ga and 122 for ⁶⁷Zn, in mb (Pyykkö, Mol. Phys. 116, 1328, 2018), the last good to 8%. The cores are frozen, so their polarisation is left out. The atoms described are any H, any hydroxyl's O, the nearest metal to any H on metal and, where electrons are trapped, the nearby metal or pair of metals whose spheres gain most s electrons in r²SCAN. Beside an H, those must also match the metals that hold the electrons in our DFT code. If that leaves no O or no metal, the most changed one is added, which is that within 4 Å whose 1s level the defect moves most, up or down. In, Ga and Zn count as bonded to O within 2.65, 2.35 and 2.5 Å, and to H within 2.45, 2.2 and 2.25, and H to O within 1.3.", "film's_making": "The film is modelled by 8 cubic, periodic and stoichiometric cells of 154 atoms, with no surface and no hydrogen of their own. A learned potential cooled each from a melt, at 10 K/ps from 1,900 to 700 K, at no pressure. r²SCAN relaxed the cells to zero pressure, though a cube keeps a shear stress of about 1 GPa, and aged them: it put a vacancy (neutral, and +2) or a proton at each O, or a hydride beside each metal atom, relaxed, undid that and relaxed again, and kept any form that was over 0.04 eV lower with no O–O or metal–metal bond. A wider search can still find lower ones. A sputtered or ALD film isn't made so, and its structure may differ.", "known_errors": "Against PySCF's r²SCAN with all electrons in 11 small molecules, the gradients at In, Ga and Zn were on average 10 to 12% too small with the usual potentials, and 2 to 4% with semicore ones, which free the next s and p shells. With either they were about 4% too small at O, and 3% too large at H. In four cells of amorphous InGaZnO₄, semicore potentials raised In's by 10%, Ga's by 9% and Zn's by 4%. No value here is corrected for that. In five defects' cells with the usual potentials, a cutoff of 600 eV or four k-points moved an element's in r²SCAN by under 1% on average. No larger cell was tried, and no second code has repeated a film.", "lab_check": "Against seven measured couplings of Zn, Ga and O in crystalline oxides and hydroxides, r²SCAN's median miss was 20%, which misses our bar of 15%, LAK's 20% and HSE06's 18%. r²SCAN's were 20 to 26% too small at three Ga, 43% at the one Zn, and up to 17% too large at three O. With semicore potentials, which we tried afterwards, its median miss was 18%. We found none at In or H, or in a film.", "series": "Quadrupole couplings: added H atoms in amorphous In–Ga–Zn oxide (In:Ga:Zn = 1:3:6)", "cell": {"name": "cell 6, site 124", "atoms_with_no_defect": "In7 Ga21 Zn42 O84", "side_Å": 12.43, "film's_density_g/cm³": 5.44}, "charge": "+1", "hydrogen_is": "a hydroxyl", "atoms_within_4_Å_of_the_defect_or_described_below,_by_their_numbers_in_this_cell,_xyz_in_Å": "H 154: 0.00 0.00 0.00; O 124: 0.27 0.90 -0.40; O 149: -0.27 -1.37 0.61; Ga 7: 1.99 0.29 -0.81; Zn 31: -1.53 1.69 -0.40; Zn 49: -1.31 -0.33 1.91; O 74: -2.46 0.14 0.43; O 116: 1.98 -1.51 -0.84; Zn 51: -2.16 -1.66 -0.26; Zn 40: 0.31 -2.51 -1.30; Ga 22: 1.15 -2.27 1.38; O 139: -0.26 0.92 2.88; O 148: -1.55 -1.96 -2.14; O 99: 3.10 0.98 0.50; Ga 14: -0.38 2.68 2.29; O 77: -1.66 3.05 1.02; O 121: 2.46 -1.40 2.28; O 114: 2.57 0.93 -2.40; Zn 46: 2.48 2.83 0.67; Zn 41: 3.04 0.40 2.38; O 144: 0.96 -3.77 0.32; O 133: -2.55 2.30 -1.89", "about_this_form": ["A wider search in r²SCAN has since found a lower form at this site and charge.", "The film doesn't go back once this defect is undone, so its changes include a lasting rearrangement."], "nuclei": [{"nucleus": "²H of atom 154", "is": "a hydroxyl's H", "neighbours_(and_how_many_O_each_metal_has)": "nearest O at 1.018 and 1.53 Å; its O has Ga at 1.86 Å (4 O), Zn at 1.97 Å (4 O)", "C_Q_MHz": {"r²SCAN": 0.15, "LAK": 0.145, "HSE06": 0.15}, "η": {"r²SCAN": 0.23, "LAK": 0.24, "HSE06": 0.22}}, {"nucleus": "¹⁷O of atom 124", "is": "a hydroxyl's O", "neighbours_(and_how_many_O_each_metal_has)": "Ga at 1.86 Å (4 O), Zn at 1.97 Å (4 O); H at 1.018 Å", "from_the_defect_Å": 1.02, "in_the_perfect_film": "Ga at 1.82 Å (4 O), Zn at 1.91 Å (4 O), Zn at 1.97 Å (4 O)", "moved_from_there_Å": 0.9, "in_the_perfect_film_in_r²SCAN": {"C_Q_MHz": -4.59, "η": 0.9}, "C_Q_MHz": {"r²SCAN": 6.0, "LAK": 5.77, "HSE06": 6.2}, "η": {"r²SCAN": 0.05, "LAK": 0.18, "HSE06": 0.06}}, {"nucleus": "⁷¹Ga of atom 7", "is": "the most changed metal within 4 Å", "neighbours": "O at 1.80, 1.81, 1.85 and 1.86 Å; nearest metal Zn at 2.97 Å", "from_the_defect_Å": 2.17, "in_the_perfect_film": "O at 1.82, 1.82, 1.85 and 1.91 Å; nearest metal Ga at 3.00 Å", "moved_from_there_Å": 0.39, "in_the_perfect_film_in_r²SCAN": {"C_Q_MHz": 18.3, "η": 0.81}, "C_Q_MHz": {"r²SCAN": 9.8, "LAK": 9.9, "HSE06": 10.2}, "η": {"r²SCAN": 0.77, "LAK": 0.76, "HSE06": 0.78}}], "other_atoms_within_4_Å": {"columns": "the atom (and its neighbours), its distance from the defect in Å, C_Q in MHz in the perfect film in r²SCAN, the same here in r²SCAN, LAK and HSE06, and η here in r²SCAN", "rows": ["O 149 (GaZn3) 1.53 2.87 3.31 3.10 3.44 0.57", "Zn 31 (4 O) 2.32 -11.8 -13.9 -14.1 -14.5 0.83", "Zn 49 (4 O) 2.34 15.4 -15.5 -15.6 -16.0 0.53", "O 74 (Zn4) 2.51 -1.26 1.41 1.42 1.39 0.58", "O 116 (GaZn2) 2.63 4.88 3.56 3.31 3.70 0.38", "Zn 51 (4 O) 2.73 21.3 23.7 24.3 24.2 0.66", "Zn 40 (5 O) 2.85 18.0 20.1 20.7 20.4 0.48", "Ga 22 (4 O) 2.89 24.4 -25.1 -25.2 -26.3 0.85", "O 139 (Ga2Zn, was Ga2Zn2) 3.04 -2.65 4.28 3.96 4.45 0.68", "O 148 (GaZn3) 3.29 5.78 5.58 5.20 5.82 0.57", "O 99 (InGaZn2, was GaZn2) 3.29 -3.16 -2.13 -2.00 -2.26 0.79", "Ga 14 (4 O) 3.55 16.4 17.1 17.1 17.8 0.39", "O 77 (InGaZn) 3.62 4.78 4.33 3.98 4.57 0.94", "O 121 (GaZn2) 3.63 5.16 5.54 5.16 5.73 0.81", "O 114 (Ga2Zn) 3.64 4.03 4.95 4.56 5.19 0.08", "Zn 46 (4 O) 3.82 19.4 -21.0 -21.3 -21.9 0.81", "Zn 41 (4 O) 3.88 36.2 39.3 40.1 40.0 0.48", "O 144 (InGa2Zn) 3.91 2.78 2.95 2.79 3.07 0.65", "O 133 (Zn4) 3.92 -3.07 -2.96 -2.88 -3.01 0.86"]}, "run_times": ["r²SCAN ground state, with core levels and field gradients, in VASP, 2 runs (154 to 155 atoms): 383 to 434 s each on 16 vCPUs (AMD EPYC, Intel Xeon).", "LAK ground state, with core levels and field gradients, in VASP (155 atoms): 630 s on 16 vCPUs (AMD EPYC).", "HSE06 ground state, with core levels and field gradients, in VASP (155 atoms): 2,499 s on 16 vCPUs (AMD EPYC)."]}